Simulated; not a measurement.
{"formula": "ErSi", "space_group": "Pnma", "property": "Bader charges", "method": {"name": "r²SCAN, with Bader's analysis of the density", "program": "our DFT code", "known_error": "In our tests on ten compounds of lanthanides with 4f in the core, our DFT code's charge on the lanthanide was 0.03 to 0.08 e higher than VASP's, and no other element's differed by more."}, "notes": ["A Bader charge is not an oxidation state: in a salt it's usually smaller, and in an alloy it also counts how the atoms share the space.", "Our own script averages the atoms' charges, and gives any maximum of the density on a bond between two like atoms of a non-metal or metalloid to those atoms.", "Electrons between the atoms, as in an electride, count as an atom's unless the density has a maximum there.", "The remaining notes are on the crystal's structure and ground state.", "Er is calculated as trivalent, with its 4f electrons held in the core, so their moment and levels are left out. Its PAW file is pslibrary's, regenerated with an added f projector that was set by agreement with VASP."], "structure": {"cell": {"a": 7.8, "b": 3.796, "c": 5.622}, "sites": [["Er", "4c", 0.1791, 0.25, 0.115], ["Si", "4c", 0.0384, 0.25, 0.6301]], "relaxed_in": "r²SCAN", "starting_structure": "a calculated one from the Materials Project"}, "values": {"mean_charges_e": {"Er": 1.41, "Si": -1.41}, "mean_basin_volumes_Å3": {"Er": 17.1, "Si": 24.5}}, "ground_state": {"method": "r²SCAN", "program": "our DFT code", "energy_above_hull_meV_per_atom": 0, "magnetic_order_without_4f_moments": "none"}, "run_times": {"this_property": ["Our DFT code, r²SCAN single point with Bader charges (8 atoms, 540 k-points): 29 s on 4 vCPUs (AMD EPYC)."]}}